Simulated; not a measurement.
{"subject": "Segregation of B as an interstitial to the metastable form of the coincidence interface of Si-terminated NiSi2(111) with N-terminated TiN(111)", "series": ["Guests as interstitials at the metastable form of the coincidence interface of Si-terminated NiSi2(111) with N-terminated TiN(111), in which the guest changes", "B as an interstitial at the interfaces of NiSi2 (fluorite), in which the other material or the faces that meet changes"], "method": "Plane-wave PAW r²SCAN, at a cutoff of 510 eV, with no spin–orbit coupling, zero-point energy or entropy. The periodic cell has 192 sites and one guest for every 0.88 nm² of the interface, 10.1 Å from its images. Its size is fixed, and its second interface, whose atoms are held, is 16.1 Å away across the NiSi2. The learned potential PET-MAD proposed forms at the interface from 66 starts. r²SCAN relaxed 6 of those forms, mostly the likeliest to be lowest. The perfect crystal, in a cell of 96 sites, was searched likewise. The potential also started the guest on the host's sites, with that atom pushed into a hole or onto the face, and in further holes. Forms that DFT found lower from those are included. Throughout, the perfect crystal included, the guest is an added atom. It may prefer another sort of site, which isn't compared here. A guest beside a vacancy wasn't tried, and a large one may lie lower there. Nor was it tried on the sites of the TiN or inside that, where it may lie lower. Relaxations ran to 0.015 eV/Å, looser than the program's default, on 4 k-points with a Gaussian smearing of 0.25 eV. Each energy is a single point on 27 k-points, at a smearing of 0.15 eV, with a search for lower electronic states, extrapolated to no smearing. In those the program solves a few k-points and interpolates to the rest, which isn't its default, and the search's trials take a coarser mesh. The other cells' meshes are about as dense. The other methods are such single points on r²SCAN's lowest structures, scaled to their own volume of NiSi2: PBEsol (480 eV, lengths × 1.0007) and RPBE (480 eV, lengths × 1.0174). Neighbours are an element's atoms up to 1.25 times as far as its nearest. A segregation energy is a form's energy less that of the guest's lowest form in the perfect crystal, so a negative one means that the interface binds it. Whether the guest would dissolve or precipitate isn't tested.", "known_errors": "In our tests on 6 cases at interfaces, twice the area moved the lowest segregation energy by 0.04 eV on average (8% of the mean size, and at most 0.11 eV), and the change in the work of separation by 0.07 eV on average (8% of the mean size, and at most 0.18 eV). Harder searches on other potentials found a form over 0.05 eV lower, in the bulk or at the interface, in none of 20 random cases, and on the faces in 4 of 20. None of those tests had a compound wire or SiO2. An added guest in a conducting compound has many forms. ", "lab_check": "Too few measurements could be compared to pass or fail our segregation energies at interfaces. Against the only one, a loosely measured enthalpy at Al's interface with Al₂O₃, r²SCAN bound the guest too weakly, by 57% of the measured size.", "clean_interface": {"method": "r²SCAN", "surface_cells_of_wire_and_partner": [7, 12], "angle_between_their_shortest_lattice_vectors_deg": 10.9, "wire_strain_percent": 0, "partner_principal_strains_percent": [-2.8, -2.8], "wire_thickness_A": 16.1, "partner_thickness_A": 8.8, "wire_atoms_in_a_full_layer": 21, "wire_atoms_added_at_the_interface": 3, "wires_outer_layers": [{"atoms": 4, "spacing_from_the_partners_first_layer_A": 0.84}, {"atoms": 20, "spacing_from_the_partners_first_layer_A": 2.89}], "pairs_across_the_interface": {"Ni-N": {"shortest_A": 2.85}, "Ni-Ti": {"shortest_A": 3.93}, "Si-N": {"shortest_A": 1.74, "within_2.18_A": {"pairs_per_nm2": 18.2, "mean_A": 1.81}}, "Si-Ti": {"shortest_A": 2.69, "within_3.25_A": {"pairs_per_nm2": 15.9, "mean_A": 2.83}}}, "a_layer_of_the_wire": "It has 3 planes, over which its values are means. The outermost plane is 1.34 Å from the partner's first layer.", "parted_face": "The faces keep the interface's own arrangement or number of atoms, so they aren't both perfect.", "work_of_adhesion_against_a_perfect_face_J_m2": 2.2, "work_of_parting_one_layer_within_the_wire_J_m2": 2.13, "found_by": "learned potentials' searches over translations and the number of the wire's formula units, with the lowest forms relaxed in r²SCAN. The orientation and termination were chosen, and the interface was kept sharp."}, "doubts": ["Some of these results are doubtful; see the notes after them."], "in_the_perfect_crystal": [{"form": "interstitial", "r²SCAN": {"nearest_site_of_the_clean_cell_A": 0.77, "guest_to_neighbours_A": {"Ni": [1.9], "Si": [2.05, 2.05, 2.06, 2.06]}, "guest_Voronoi_volume_A3": 10.6, "largest_move_of_the_host_A": 1.13, "guest_Bader_charge_e": -1.67}}, {"form": "interstitial", "r²SCAN": {"nearest_site_of_the_clean_cell_A": 1.32, "guest_to_neighbours_A": {"Ni": [1.89], "Si": [1.92, 1.92, 2.08, 2.09]}, "guest_Voronoi_volume_A3": 10.3, "largest_move_of_the_host_A": 0.58, "guest_Bader_charge_e": -2.0, "above_the_lowest_eV": 0.1}}], "at_the_interface": [{"form": "interstitial, 0.2 Å from the plane", "such_places_per_nm2": 1.14, "r²SCAN": {"nearest_site_of_the_clean_cell_A": 1.6, "guest_to_neighbours_A": {"N": [1.46, 1.53], "Ni": [1.98]}, "guest_Voronoi_volume_A3": 8.6, "largest_move_of_the_host_A": 0.39, "guest_Bader_charge_e": 1.38, "segregation_energy_eV": -3.64}}, {"form": "interstitial, 0.5 Å from the plane", "such_places_per_nm2": 1.14, "r²SCAN": {"nearest_site_of_the_clean_cell_A": 1.22, "guest_to_neighbours_A": {"N": [1.38], "Ni": [1.9]}, "guest_Voronoi_volume_A3": 11.2, "largest_move_of_the_host_A": 0.6, "guest_Bader_charge_e": 0.52, "segregation_energy_eV": -3.61}}, {"form": "interstitial, 2.0 Å from the plane", "such_places_per_nm2": 1.14, "r²SCAN": {"nearest_site_of_the_clean_cell_A": 1.87, "guest_to_neighbours_A": {"Si": [1.98, 2.21, 2.32], "Ni": [2.06, 2.19, 2.27]}, "guest_Voronoi_volume_A3": 11.1, "largest_move_of_the_host_A": 0.22, "guest_Bader_charge_e": -0.98, "segregation_energy_eV": -3.42}}, {"form": "interstitial, 0.2 Å from the plane", "such_places_per_nm2": 1.14, "r²SCAN": {"nearest_site_of_the_clean_cell_A": 1.75, "guest_to_neighbours_A": {"N": [1.5, 1.52], "Ni": [2.03]}, "guest_Voronoi_volume_A3": 8.7, "largest_move_of_the_host_A": 0.39, "guest_Bader_charge_e": 1.43, "segregation_energy_eV": -3.41}}, {"form": "interstitial, 2.1 Å from the plane", "such_places_per_nm2": 1.14, "r²SCAN": {"nearest_site_of_the_clean_cell_A": 1.08, "guest_to_neighbours_A": {"Si": [1.94, 2.22, 2.28, 2.29], "Ni": [2.16, 2.25, 2.29]}, "guest_Voronoi_volume_A3": 11.1, "largest_move_of_the_host_A": 1.31, "guest_Bader_charge_e": -1.17, "segregation_energy_eV": -3.28}}, {"form": "interstitial, 0.2 Å from the plane, towards the TiN", "such_places_per_nm2": 1.14, "r²SCAN": {"nearest_site_of_the_clean_cell_A": 1.44, "guest_to_neighbours_A": {"N": [1.52, 1.62, 1.64], "Si": [2.06]}, "guest_Voronoi_volume_A3": 7.9, "largest_move_of_the_host_A": 0.78, "guest_Bader_charge_e": 1.3, "segregation_energy_eV": -3.26}}], "lowest_form": {"segregation_energy_eV": {"r²SCAN": -3.64, "PBEsol": -3.76, "RPBE": -3.09}, "agreement": "The methods agree on the sign. In r²SCAN, PBEsol and RPBE the interface binds the guest. They span 0.67 eV, or 18% of the largest."}, "cohesion": {"method": "The cell is parted between its two materials by 13 Å of vacuum, with a dipole correction, and relaxed. The change in the work of separation is the guest's energy on the faces less that in its lowest form at the interface (Rice and Wang's measure), so a positive one strengthens it and a negative one embrittles it. This is ideal brittle parting, with no plasticity, and it matters only as far as the guest gathers there. r²SCAN relaxed 6 of the potential's forms on the faces. The two materials stay joined at the cell's second interface.", "lab_check": "This sort missed its lab check, of the sign of a guest's effect on adhesion. With the guest in the lowest form that counted on either face, r²SCAN (in some cases r²SCAN+rVV10) had the right sign in 12 of 13 cases where it lowers a measured adhesion, and in 6 of 11 where it raises one (3 of 11 before we found values on oxides' faces unsound, and stopped counting them). With the guest kept on the wire's face those were 9 of 13 and 9 of 11. Most of the measurements are loose, and a bare face can be far more reactive than a real one.", "doubts": ["Some of these results are doubtful; see the notes after them."], "with_the_guest_on_the_face_of_the_wire": {"form": "added, 0.9 Å beneath the outermost plane of the face of NiSi2, though open to the vacuum, near a site of Si, whose atom it has pushed out", "r²SCAN": {"site_without_the_guest": {"neighbours": "2 Ni at a mean 2.33 Å and 2 Si at a mean 2.55 Å"}, "guest_to_the_pushed_atom_A": 2.02, "guest_off_that_site_A": 1.42, "guest_to_neighbours_A": {"Ni": [1.95, 2.02], "Si": [2.02, 2.04, 2.32]}, "largest_move_of_the_host_but_for_the_pushed_atom_A": 0.64, "guest_Bader_charge_e": -1.1, "change_in_work_function_eV": -0.15, "segregation_energy_eV": -3.29}, "change_in_work_of_separation_eV_per_guest": {"r²SCAN": 0.35, "PBEsol": 0.68, "RPBE": 0.34}, "at_this_coverage": {"r²SCAN": {"J_m2": 0.06, "percent_of_the_clean_work": 2.5}}, "agreement": "The methods agree on the sign. In r²SCAN, PBEsol and RPBE it raises the work of this parting, which isn't the easiest. They span 0.34 eV, or 50% of the largest."}, "with_the_guest_on_the_face_of_the_other_material": {"form": "added, 0.4 Å beyond the outermost plane of the face of TiN", "r²SCAN": {"guest_to_neighbours_A": {"N": [1.48, 1.48, 1.48]}, "largest_move_of_the_host_A": 0.28, "guest_Bader_charge_e": 2.21, "change_in_work_function_eV": -0.93, "segregation_energy_eV": -6.22}, "change_in_work_of_separation_eV_per_guest": {"r²SCAN": -2.58, "PBEsol": -2.69, "RPBE": -2.28}, "at_this_coverage": {"r²SCAN": {"J_m2": -0.47, "percent_of_the_clean_work": -18.1}}, "agreement": "The methods agree on the sign. In r²SCAN, PBEsol and RPBE it lowers the work of separation of the interface. They span 0.41 eV, or 15% of the largest."}, "notes_on_the_results": {"doubts": ["The clean NiSi2 parts more easily within itself, so this isn't where the joint would break, and its own atoms may also gain by staying on the other face.", "So its faces are metastable, and the value of a guest that disturbs them is unsure by up to about 1.4 eV."]}}, "structure": {"about": "The lowest form at the interface, relaxed in r²SCAN, in Å, from the guest outwards. The interface is normal to z.", "cell": [[9.52, 3.298, 0.0], [-7.616, 6.596, 0.0], [-0.098, -0.269, 24.873]], "atoms": "B 0.00 0.00 0.00; N 0.50 -1.12 0.80; N -0.33 1.36 0.60; Ni -0.11 -0.27 -1.96; Si -0.06 1.89 -1.15; Ti -0.97 -0.04 2.12; Si -2.12 -1.09 -0.91; N -2.45 -0.71 0.82; N 2.41 1.13 0.88; Si 1.69 -2.30 -0.06; Ti 1.93 -0.53 2.27; Ti 0.91 2.16 2.15; Si 1.94 0.64 -2.70; Si -1.86 0.89 -2.76; N 0.64 0.55 3.37; Ti -0.02 -2.74 2.24; N 3.08 -1.56 0.85; Si 0.07 -2.44 -2.64; Si 3.62 0.02 0.08; Si 2.60 2.77 0.10; Ti -1.90 2.67 1.96; N -1.48 -3.43 1.03; N -1.28 -1.66 3.34; Ni 1.90 2.82 -2.06; N 1.17 -3.76 0.91; Ni -1.79 3.03 -2.08; N -2.21 1.06 3.27; Ti -2.86 -2.30 1.98; N -3.52 2.14 0.77; N 1.42 3.89 0.90; Si 0.07 -0.29 -4.24; Ti -3.80 0.48 1.89; Ni -3.78 -0.07 -2.12; Ni -1.96 -3.44 -1.79; Si -3.67 2.09 -1.02; N 1.63 -2.23 3.36; Si -0.37 -4.37 0.06; Ni 2.10 -3.33 -2.00; Ni 4.05 -0.24 -2.05; N -0.32 3.24 3.35; Ti 0.34 -1.09 4.59; Si 3.96 1.97 -1.69; Ti 3.87 1.64 2.28; N 3.51 -0.04 3.43; Ti -0.59 1.63 4.61; Si 0.07 4.18 -2.63; Ti 2.94 -3.38 2.11; N 2.54 2.74 3.41; Si -3.62 -2.35 -2.73; N 4.99 0.46 1.05; Ti -2.54 -0.59 4.54; Ti 2.23 1.11 4.64; Si 3.98 -2.41 -2.69; N -4.06 -1.13 3.34; Ti 4.81 -1.22 2.16; Ni -1.78 0.85 -5.14; Ni 2.00 0.77 -5.09; N -0.32 -4.41 3.39; Si -1.80 3.05 -4.31; N -5.50 -0.04 1.02; Si 2.00 2.99 -4.31; Ni 0.09 -2.46 -5.08; Si -3.69 -0.22 -4.35; Si -1.76 -3.56 -4.14; Si 3.95 -0.28 -4.31; Ti 3.20 -1.67 4.62; Si 2.04 -3.49 -4.26; Ti -1.59 -3.33 4.58; N -0.91 0.02 5.83; Ti -3.46 2.13 4.58; Ti 1.29 3.82 4.62; Si 0.13 1.95 -5.83; Ti 1.31 -3.86 4.61; Si 5.89 -1.63 -0.88; N 1.95 -0.58 5.83; N -4.99 1.60 3.35; N 4.48 -2.84 3.34; Si -1.77 -1.35 -5.86; Si -5.66 1.02 -2.68; Si 2.01 -1.39 -5.86; N 0.95 2.20 5.89; N 0.01 -2.77 5.76; N 6.03 -2.16 0.84; Ni 0.11 4.17 -5.07; Ni -3.65 -2.45 -5.08; N -1.88 2.71 5.91; N -2.85 -2.20 5.81; Ti 5.07 0.49 4.63; Ni 3.94 -2.45 -5.15; N -3.76 0.51 5.87; Ti -5.34 -0.03 4.62; Ti -6.59 1.12 2.28; Si -3.70 1.95 -5.85; Ti 0.75 0.52 7.14; N 3.83 1.63 5.87; N 6.35 -0.61 3.36; Si 3.91 1.93 -5.77; Ti -1.15 -1.63 6.98; N 2.92 -3.39 5.84; Ti 1.59 -2.35 6.99; Ti -2.15 1.03 7.16; Ni -5.61 0.87 -5.08; N 4.77 -1.16 5.88; Si -1.77 0.83 -7.42; Si 2.01 0.80 -7.39; Si 0.11 -2.47 -7.39; Ti 6.03 -2.26 4.62; Ti -0.28 3.34 7.19; Ti 3.51 -0.10 7.13; Ti 2.50 2.75 7.12; Ti 7.55 -1.74 2.13; Ni -7.56 1.94 -2.00; Ti -4.05 -1.10 7.11; N 0.46 -1.17 8.16; Ti -0.39 -4.35 7.00; Si 5.84 -1.35 -5.85; N -0.53 1.63 8.22; Ni 0.13 1.95 -8.17; Si 0.12 4.15 -7.38; Ni -1.77 -1.36 -8.21; Ni 2.01 -1.40 -8.21; Si -3.66 -2.47 -7.39; N -2.39 -0.66 8.29; Si 3.93 -2.47 -7.43; N 2.36 1.09 8.39; Ti 4.40 -2.80 7.19; Ti -5.10 1.53 7.13; N -1.59 -3.19 8.16; N -6.66 1.07 5.83; Si 0.13 -0.25 -8.95; N 3.05 -1.75 8.32; N 1.19 -3.96 8.17; N -3.51 2.08 8.22; Ni -3.69 1.92 -8.19; Ni 3.93 1.93 -8.08; Si -5.61 0.85 -7.38; N 1.30 3.98 8.33; Ti 6.32 -0.49 7.13; Si -1.78 3.03 -8.95; Si 2.05 3.03 -8.92; Si -3.71 -0.29 -8.92; Si -7.52 1.95 -5.83; N 7.57 -1.67 5.85; Si 1.66 -1.51 9.46; Si 3.92 -0.25 -8.92; N 5.03 0.61 8.38; Si -1.79 -3.56 -8.96; Si -1.89 -1.96 9.46; Si 2.03 -3.59 -8.96; N -5.41 -0.13 8.38; Si -0.13 1.60 9.90; Ni 5.83 -1.36 -8.19; Si 3.83 1.63 9.26; N 5.99 -2.15 8.23; Ni 1.92 0.60 10.44; Si 0.14 1.94 -10.50; Si -3.72 1.75 9.90; Si -1.76 -1.38 -10.53; Si 2.02 -1.40 -10.53; Ni -1.96 0.50 10.70; Ni 0.03 -2.77 10.66; Si -0.02 -0.58 11.21; Ni 0.16 -0.25 -11.27; Ni -7.51 1.94 -8.19; Si -3.68 1.89 -10.51; Si 3.93 1.91 -10.43; Ni 0.10 3.76 10.68; Si 5.83 -1.79 9.90; Ni 3.85 -2.68 10.68; Si -1.88 2.73 11.26; Si 2.01 2.75 11.29; Ni 2.08 3.02 -11.22; Ni -1.78 3.02 -11.28; Ni -3.71 -0.33 -11.22; Ni -5.62 0.49 10.44; Ni 3.90 -0.24 -11.22; Ni 5.68 0.48 10.44; Si 3.77 -0.52 11.28; Si -3.79 -0.66 11.28; Ni -1.82 -3.57 -11.29; Si -1.85 -3.91 11.19; Si 1.95 -3.84 11.20; Ni 2.04 -3.63 -11.28; Si 5.82 -1.37 -10.52; Si -7.32 1.76 9.47; Si -1.81 0.77 -11.97; Si 0.13 -2.48 -12.01; Si 2.03 0.85 -12.13; Si 0.18 4.11 -11.99; Si 3.90 -2.44 -11.99; Si -7.50 1.93 -10.52; Si -5.56 0.78 -12.13; Si 5.80 0.79 -12.13"}, "notes_on_the_results": {"doubts": ["The clean interface is only metastable. "]}, "run_times": ["relaxations with the learned potential PET-MAD, which propose the guest's sites, 4 runs (96 to 192 atoms): 230 to 629 s each on 16 vCPUs (AMD EPYC, Intel Xeon).", "r²SCAN relaxation, 24 runs (96 to 193 atoms): 87 to 2,023 s each on 8 vCPUs (AMD EPYC, Intel Xeon).", "r²SCAN single point, with a search for lower electronic states, in the DFT code, 3 runs (96 to 97 atoms): 320 to 442 s each on 8 vCPUs (AMD EPYC).", "PBEsol stresses of the perfect crystal, for its lattice, in the DFT code (3 atoms): 6 s on 16 vCPUs (AMD EPYC).", "PBEsol single point, with a search for lower electronic states, in the DFT code, 2 runs (96 to 97 atoms): 218 to 231 s each on 8 vCPUs (AMD EPYC, Intel Xeon).", "RPBE stresses of the perfect crystal, for its lattice, in the DFT code (3 atoms): 6 s on 16 vCPUs (AMD EPYC).", "RPBE single point, with a search for lower electronic states, in the DFT code, 2 runs (96 to 97 atoms): 277 to 337 s each on 8 vCPUs (AMD EPYC, Intel Xeon).", "r²SCAN single point, with a search for lower electronic states, in the DFT code, 8 runs (192 to 193 atoms): 842 to 4,078 s each on 16 vCPUs (AMD EPYC, Intel Xeon).", "PBEsol single point, with a search for lower electronic states, in the DFT code, 4 runs (193 atoms): 40 to 43 s each on one H100.", "PBEsol single point, with a search for lower electronic states, in the DFT code, 2 runs (192 atoms): 480 to 879 s each on 16 vCPUs (AMD EPYC, Intel Xeon).", "RPBE single point, with a search for lower electronic states, in the DFT code, 4 runs (193 atoms): 31 to 55 s each on one H100.", "RPBE single point, with a search for lower electronic states, in the DFT code, 2 runs (192 atoms): 628 to 935 s each on 16 vCPUs (AMD EPYC).", "r²SCAN relaxation (192 atoms): 388 s on 16 vCPUs (AMD EPYC).", "r²SCAN relaxation, 13 runs (192 to 193 atoms): 18 to 31 s each on one H100.", "r²SCAN single point, with a search for lower electronic states, in the DFT code, 3 runs (193 atoms): 74 to 78 s each on one H100."]}